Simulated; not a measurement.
{"material": "amorphous Sb₃₈Ga₁₂Se₅₀", "family": "selector and phase-change alloys", "design": {"base": "Se", "second": "Sb", "second_percent": 38, "third": "Ga", "third_percent": 12, "fourth": null, "fourth_percent": 0}, "nominal_atomic_percent": {"Ga": 12.0, "Sb": 38.0, "Se": 50.0}, "method": "One cell of this glass, which learned potentials quenched from the melt and DFT then relaxed. One cell's values scatter about the glass's. The melts were cooled under a load, which was chosen to bring six trial glasses near their measured densities. So fast a quench leaves more disorder than a real glass has, and the composition may really crystallise or unmix. VASP then calculated the cells in r²SCAN+rVV10 at one k-point, without spin. A cell counts as relaxed if no force is over 0.15 eV/Å. A learned potential proposes how the ions follow a strain or a field, and directions in which it slides are pinned. That can leave one cell's modulus a fifth too high. The moduli are Voigt's averages, an upper bound. Neighbours are counted within 0.4 Å of the sum of their covalent radii but not across four-membered rings, and their means are over the atoms. The mean bond length averages each kind of bond's median. The formation energy is from the elements' crystals and molecules, whose runs had their own cutoff and k-meshes, with no correction. The electrons' responses are plain r²SCAN's. The spectrum is of independent electrons on a finer mesh, with the empty bands raised by HSE06's shift. Tauc's line is fitted where α is 100,000 to 400,000 per cm. The index is at 1550 nm, from that spectrum alone. The index leaves out the defects' absorption, below the Tauc gap or under 0.25 eV in r²SCAN. A nearly gapless cell's index can be a fifth from the others'.", "check_against_measurements": {"summary": "Against measurements on chalcogenide films and glasses, this method's mean error, and its root-mean-square error in a change, were: density 3% low and 4% (32 cases, and 1 with no value); Young's modulus 14% low and 20% (32 cases); index 7% high and 11% (18 cases); dielectric constant κ 4% high and 24% (8 cases, and 2 with no value); Tauc gap 22% low and 29% (27 cases). Over amorphous materials of all sorts, they were 1% high and 2% for 50 bond lengths, and 1% high and 13% for 53 coordination numbers. Between like materials the Tauc gap did no better than predicting no change. There were too few cases to judge dielectric constant κ. No formation energy or thermal conductivity was compared.", "properties": {"density": {"bar": "met", "least_change_taken_as_resolved": "10%"}, "Young's modulus": {"bar": "missed, with an error in a change of 20%, against a bar of 13% and 44% for predicting no change", "least_change_taken_as_resolved": "22%"}, "refractive index": {"bar": "missed, with an error in a change of 11%, against a bar of 3.5% and 22% for predicting no change", "least_change_taken_as_resolved": "13%"}, "mean bond length": {"bar": "missed, with an error in a change of 2.7% among films, against a bar of 2% and 22% for predicting no change", "least_change_taken_as_resolved": "4%"}, "mean coordination number": {"bar": "missed, with an error in a change of 13% (15% among films), against a bar of 10% and 69% for predicting no change", "least_change_taken_as_resolved": "17%"}}, "failed": {"Tauc gap, between like materials": "an error in a change of 29%, against a bar of 9% and 24% for predicting no change"}}, "atoms_in_the_cell": {"Ga": 12, "Sb": 38, "Se": 50}, "density_g_per_cm3": 5.288, "youngs_modulus_gpa": 24.784, "mean_coordination": 2.88, "mean_bond_length_angstrom": 2.639, "formation_energy_ev_per_atom": -0.258, "bulk_modulus_gpa": 20.391, "shear_modulus_gpa": 9.551, "failures": [], "structure_from_the_learned_potential": {"cubic_cell_side_angstrom": 14.21, "positions_angstrom": {"Ga": [[3.318, 6.685, 2.631], [2.267, 9.483, 4.791], [13.503, 6.287, 12.506], [7.666, 7.311, 12.758], [0.253, 4.303, 2.186], [11.923, 11.672, 14.111], [13.33, 0.282, 14.041], [0.62, 3.536, 12.853], [6.137, 13.317, 7.669], [2.689, 7.0, 13.211], [8.698, 10.101, 12.25], [3.571, 3.465, 1.122]], "Sb": [[5.372, 11.025, 3.431], [12.38, 11.574, 7.168], [9.672, 8.976, 2.055], [5.288, 12.276, 13.628], [3.478, 6.181, 6.735], [3.364, 0.17, 13.948], [8.622, 2.571, 11.676], [11.574, 0.273, 10.057], [3.308, 10.553, 1.273], [12.765, 8.072, 9.458], [4.917, 11.539, 10.88], [10.365, 13.739, 2.188], [9.095, 13.246, 4.862], [6.998, 8.97, 4.896], [10.366, 11.959, 9.139], [0.083, 0.575, 9.0], [13.599, 1.642, 6.374], [7.651, 4.02, 14.074], [0.728, 12.057, 8.335], [3.831, 2.313, 8.549], [6.61, 13.741, 3.48], [0.17, 12.498, 2.396], [3.088, 3.908, 4.93], [8.494, 2.525, 7.579], [5.818, 9.362, 8.983], [10.705, 8.094, 7.416], [12.556, 9.258, 5.444], [5.677, 5.231, 9.97], [7.62, 2.8, 3.393], [10.693, 5.082, 2.254], [2.007, 8.987, 10.181], [7.69, 13.772, 13.403], [5.551, 2.989, 6.26], [13.294, 5.668, 5.574], [12.517, 10.717, 10.689], [11.499, 4.412, 10.117], [8.716, 5.425, 4.348], [1.015, 12.663, 5.442]], "Se": [[6.028, 5.713, 7.004], [9.376, 1.777, 5.114], [3.128, 4.751, 9.172], [3.953, 7.669, 11.232], [8.318, 12.262, 11.319], [5.61, 2.645, 10.417], [0.431, 1.257, 12.36], [13.186, 4.547, 0.108], [0.501, 4.112, 7.044], [9.278, 10.186, 4.406], [3.403, 9.662, 8.088], [5.188, 0.174, 5.71], [4.098, 7.903, 4.547], [12.579, 3.791, 3.817], [9.382, 2.195, 1.548], [1.778, 0.87, 5.528], [1.65, 2.413, 1.985], [9.405, 5.993, 13.884], [8.388, 8.322, 10.669], [8.258, 12.315, 1.259], [3.674, 11.395, 5.357], [2.473, 11.14, 11.564], [12.473, 13.374, 5.335], [13.128, 0.725, 2.173], [0.584, 8.114, 13.21], [11.06, 5.53, 7.011], [11.692, 7.485, 2.754], [11.395, 6.882, 11.427], [8.681, 4.587, 10.052], [8.038, 0.239, 8.624], [2.882, 13.267, 2.106], [7.017, 11.039, 7.382], [11.082, 2.073, 8.173], [2.843, 4.52, 13.224], [4.72, 4.738, 2.863], [4.282, 13.391, 9.222], [11.136, 2.975, 12.246], [0.723, 8.735, 6.487], [5.227, 1.818, 0.554], [5.937, 5.647, 12.756], [0.134, 4.778, 10.824], [1.032, 6.326, 3.119], [11.114, 9.804, 12.858], [7.214, 9.347, 13.959], [0.116, 12.122, 13.943], [7.548, 7.275, 2.799], [1.2, 9.735, 2.648], [11.701, 11.25, 2.249], [11.133, 13.779, 13.316], [4.157, 7.827, 0.734]]}}, "structure_relaxed_by_dft": {"cubic_cell_side_angstrom": 14.351, "positions_angstrom": {"Ga": [[3.394, 6.677, 2.683], [2.248, 9.546, 4.757], [13.651, 6.364, 12.672], [7.776, 7.403, 12.85], [0.264, 4.367, 2.222], [11.97, 11.834, 14.291], [13.405, 0.296, 14.14], [0.628, 3.588, 13.002], [6.094, 13.486, 7.746], [2.728, 6.985, 13.319], [8.773, 10.209, 12.34], [3.576, 3.452, 1.124]], "Sb": [[5.391, 11.107, 3.225], [12.435, 11.675, 7.208], [9.854, 9.168, 2.21], [5.336, 12.266, 13.843], [3.496, 6.226, 6.704], [3.399, 0.055, 14.044], [8.783, 2.679, 11.793], [11.603, 0.302, 10.186], [3.157, 10.362, 1.261], [12.922, 8.18, 9.624], [5.017, 11.662, 11.004], [10.399, 13.931, 2.277], [9.165, 13.576, 4.963], [7.007, 9.099, 4.883], [10.44, 12.108, 9.257], [14.341, 0.522, 9.104], [13.712, 1.673, 6.475], [7.751, 4.115, 14.176], [0.647, 12.176, 8.408], [3.931, 2.347, 8.631], [6.675, 13.939, 3.659], [0.266, 12.712, 2.352], [3.18, 3.901, 4.909], [8.563, 2.544, 7.721], [5.95, 9.534, 9.015], [10.877, 8.137, 7.546], [12.689, 9.307, 5.532], [5.696, 5.328, 9.992], [7.684, 2.801, 3.496], [10.801, 5.183, 2.291], [2.106, 9.012, 10.253], [7.68, 13.881, 13.606], [5.609, 3.002, 6.337], [13.45, 5.675, 5.624], [12.64, 10.865, 10.826], [11.63, 4.529, 10.24], [8.841, 5.53, 4.387], [0.986, 12.796, 5.504]], "Se": [[6.044, 5.736, 7.014], [9.546, 1.955, 5.197], [3.164, 4.759, 9.225], [4.026, 7.683, 11.372], [8.392, 12.409, 11.473], [5.817, 2.732, 10.39], [0.436, 1.297, 12.513], [13.356, 4.623, 0.137], [0.582, 4.095, 7.058], [9.396, 10.261, 4.57], [3.487, 9.673, 8.159], [5.148, 0.215, 5.785], [4.116, 7.934, 4.594], [12.702, 3.86, 3.817], [9.33, 2.169, 1.57], [1.758, 0.86, 5.688], [1.657, 2.466, 2.052], [9.481, 6.076, 14.068], [8.498, 8.425, 10.758], [8.312, 12.507, 1.343], [3.697, 11.446, 5.225], [2.563, 11.164, 11.66], [12.605, 13.478, 5.387], [13.348, 0.724, 2.14], [0.658, 8.173, 13.322], [11.212, 5.584, 7.076], [11.869, 7.568, 2.705], [11.539, 6.996, 11.571], [8.843, 4.732, 10.218], [8.163, 0.168, 8.513], [2.886, 13.357, 2.059], [7.018, 11.261, 7.394], [11.173, 2.088, 8.278], [2.896, 4.515, 13.343], [4.801, 4.717, 2.858], [4.368, 13.609, 9.43], [11.304, 3.051, 12.351], [0.729, 8.815, 6.537], [5.178, 1.74, 0.566], [6.053, 5.702, 12.828], [0.135, 4.85, 10.985], [1.118, 6.306, 3.267], [11.243, 9.984, 12.929], [7.379, 9.422, 14.1], [0.034, 12.266, 14.07], [7.627, 7.355, 2.873], [1.046, 9.758, 2.67], [11.75, 11.36, 2.277], [11.178, 13.951, 13.477], [4.167, 7.829, 0.75]]}}, "run_times": ["melt and quench on a learned NEP in LAMMPS, and an anneal on PET-MAD-S 1.6, 6 runs (100 atoms): 1,012 to 1,142 s each on 4 vCPUs (AMD EPYC).", "r²SCAN+rVV10 relaxation in VASP, 6 runs (100 atoms): 465 to 1,925 s each on 16 vCPUs (AMD EPYC).", "r²SCAN response to a field in VASP, 4 runs (100 atoms): 1,763 to 2,924 s each on 16 vCPUs (AMD EPYC).", "r²SCAN+rVV10 force constants in VASP, 4 runs (100 atoms): 537 to 984 s each on 16 vCPUs (AMD EPYC).", "r²SCAN+rVV10 elastic constants in VASP, 6 runs (100 atoms): 684 to 1,960 s each on 16 vCPUs (AMD EPYC, Intel Xeon).", "HSE06 levels in VASP, 4 runs (100 atoms): 139 to 207 s each on 16 vCPUs (AMD EPYC, Intel Xeon).", "r²SCAN optical spectrum in VASP, 4 runs (100 atoms): 446 to 1,147 s each on 16 vCPUs (AMD EPYC, Intel Xeon)."]}